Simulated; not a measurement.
{"step": "W(OH)* → W* + OH*", "face": "W(110)", "about": "Part of a network of reactions for the thermal atomic layer deposition of W on itself. The slab was cut from the crystal at rev-vdW-DF2's lattice (a = 3.172 Å), and is 6.7 Å thick, with its lowest 50% of atoms held. In rev-vdW-DF2's tests of this slab with Cl, CO and an adatom, a finer k-mesh than the energies' moved an energy of adsorption by up to 0.04 eV (2.1%), a wider cell (where the site was the same) by 0.010 eV (0.5%), and more held layers by 0.02 eV (0.8%), where the percentages are of those energies' mean size.", "method": "Plane-wave PAW DFT in our DFT code. rev-vdW-DF2 made the structures and vibrations, from starts that learned potentials proposed, and r²SCAN+rVV10, optB88-vdW and RPBE are single points on those structures. optB88-vdW is close kin to rev-vdW-DF2, so their agreement shows little, and RPBE has no dispersion, so it binds large fragments too weakly. A star marks what is adsorbed. Each fragment is alone in its cell on a clean face, where a film that grows is crowded and rough. Energies are electronic, with no zero-point energy unless they say so. The slab is W64, with its lowest 32 atoms held, in a cell of 1.14 nm² by 22.5 Å, with a dipole correction. Its k-mesh is 3×3 for structures and 3×3 for energies, which are extrapolated from a Gaussian smearing of 0.2 eV. Each energy had a search for lower electronic states. rev-vdW-DF2's also tested for a magnet, and the other methods have spin only where it found one. Wavenumbers are with the slab held still, so by the reduced mass the stretch of a bond to one of its atoms is too low, by up to about half where that atom is much the lighter. Reactants and products are each at their lowest found, and apart, from runs that aren't among those timed here. Atoms count as bonded within 1.22 times the sum of their covalent radii plus 0.1 Å, and hollows of different stacking aren't told apart.", "search": "The learned potential PET-MAD began 18 scans and 40 guesses with the bonds half made, and refined the lowest, which it also tried at 24 other places. Another learned potential climbed from 32 copies of the lowest tops. DFT tried 4 of the lowest paths, and a lower one may exist. Moves between sites and conformers are taken to be faster than the step. One calculator jumped between all these structures, which is the likely cause of any warning on its trajectory's energy.", "known_errors": ["Against 15 barriers of small molecules on Ru, Rh, Ir and NiAl, derived from measurements (three are those of functionals that match molecular beams, one of them RPBE), the mean absolute error was 0.41 eV (46% of the mean size) in rev-vdW-DF2, 0.50 (55%) in r²SCAN+rVV10, 0.35 (39%) in optB88-vdW and 0.16 (18%) in RPBE. On average rev-vdW-DF2 put the 7 from the gas 0.56 eV (77%) too low, the 5 splittings on the surface 0.29 eV (31%) too low and the 3 recombinations 0.28 eV (22%) too high. In rev-vdW-DF2, 29 differences between them of over 0.2 eV (0.87 on average) were 58% off, and 86% had the right sign. So rev-vdW-DF2 missed our pass mark (0.2 eV and 25%, with differences under 50% off and 85% right in sign). RPBE met it. Trends between faces are barely tested. No measured case had a halogen, a precursor or a large ligand, or was on Mo or a silicide.", "In all 26 whole reactions that were checked against tabulated enthalpies (of metal halides, carbonyls and RuO₄), all four methods put the way from the gaseous precursor to the film too far uphill, by a mean 1.6 to 1.9 eV a molecule (47% to 57% of the mean size). Their spread doesn't show this error, and how it's shared among the steps is unknown.", "A random 162 steps were searched again on PET-MAD alone, about three times as hard and from another seed. In rev-vdW-DF2 its top was over 0.1 eV lower (about 14% of a typical barrier) in 24, and that much higher in 11. Only 10 of the lower ones were converged saddles that lead to the products, and those were at most 0.5 eV lower.", "As a test of the program alone, VASP made r²SCAN+rVV10 single points on the same structures for 1099 steps of smaller fragments without spin. Its barriers differed from our DFT code's by a mean 0.004 eV (0.6% of their mean size), and by at most 0.03."], "outcome": "The top is a saddle that was converged on DFT's forces, with a negative curvature along its mode. DFT relaxations from its two sides gave the structures before and after it. Those could stop at 0.05 eV/Å, so either may be a shelf and no true minimum.", "top_above_the_reactants_eV": {"rev-vdW-DF2": 0.86, "r²SCAN+rVV10": 0.98, "optB88-vdW": 0.85, "RPBE": 1.07, "range": "0.22 eV, 23% of their mean size (0.13 eV without RPBE)"}, "reaction_energy_eV": {"rev-vdW-DF2": 0.12, "r²SCAN+rVV10": 0.1, "optB88-vdW": 0.15, "RPBE": 0.48, "range": "0.38 eV, 179% of their mean size (0.05 eV without RPBE)", "signs": "agree"}, "rates": {"about": "By transition-state theory, at kT/h over the highest in free energy of the top and the two sides, with no tunnelling, diffusion or count of equivalent paths. Where two fragments meet, a constant is per site, and is to be multiplied by both coverages. The adsorbate's atoms vibrate harmonically on a rigid slab, with imaginary modes and those under 50 cm⁻¹ raised to that, which understates the entropy of what is loosely bound.", "°C": [200, 300, 400], "forward": {"rev-vdW-DF2_zero_point_change_to_the_top_eV": 0.0, "rev-vdW-DF2_prefactor_over_the_top_at_300_°C_per_s": "1.2e+12", "log10_rate_constant_per_s": {"rev-vdW-DF2": [2.9, 4.5, 5.6], "r²SCAN+rVV10": [1.7, 3.5, 4.7], "optB88-vdW": [3.0, 4.6, 5.7], "RPBE": [0.7, 2.7, 4.1], "range": [2.3, 1.9, 1.6], "range_without_RPBE": [1.3, 1.1, 1.0]}}, "backward": {"rev-vdW-DF2_zero_point_change_to_the_top_eV": -0.03, "rev-vdW-DF2_prefactor_over_the_top_at_300_°C_per_s": "1.1e+13", "log10_rate_constant_per_s": {"rev-vdW-DF2": [5.4, 6.8, 7.8], "r²SCAN+rVV10": [3.9, 5.6, 6.7], "optB88-vdW": [5.8, 7.1, 8.0], "RPBE": [7.1, 8.2, 8.9], "range": [3.2, 2.6, 2.2], "range_without_RPBE": [1.9, 1.5, 1.3]}}}, "in_rev-vdW-DF2": {"apart": {"W(OH)*": "W to 4 W", "W*": "W to 4 W", "OH*": "O to 3 W"}, "along_the_path": {"before": {"eV_against_the_top_on_the_structures_mesh": -0.51, "parting_W1–O2_Å": 2.04, "bonded": "W to 4 W; O to 1 W"}, "top": {"eV_against_the_top_on_the_structures_mesh": 0.0, "parting_W1–O2_Å": 2.93, "bonded": "W to 4 W; O to 1 W"}, "after": {"eV_against_the_top_on_the_structures_mesh": -0.52, "parting_W1–O2_Å": 3.68, "bonded": "W to 4 W; O to 2 W"}}, "at_the_top": {"bonds_to_the_slab_Å": {"W1–W(s)": [2.46, 2.47, 2.65, 2.92], "O2–W(s)": [2.02]}, "own_bonds_Å": {"O2–H3": 0.98}, "bader_charge_e": -0.65, "bader_charges_e": {"W1": -0.06, "O2": -1.13, "H3": 0.54}, "work_function_eV": {"clean": 5.02, "with_it": 4.53}, "d_band_centre_of_the_bonded_atoms_when_clean_eV": 0.0, "largest_move_of_a_slab_atom_Å": 0.2, "wavenumbers_cm-1": "147i 48 109 134 185 356 484 679 3609", "structure_Å": "W1 0.00 0.00 1.84; O2 -2.20 1.91 2.13; H3 -3.04 1.67 2.56; W(s) -1.11 -1.23 0.00; W(s) -1.98 1.37 0.20; W(s) 1.64 -1.19 0.13; W(s) 0.76 1.43 -0.01"}}, "run_times": ["a search for a fragment's poses with the learned potential PET-MAD (67 atoms): 120 s on 16 vCPUs (AMD EPYC).", "a search for a step's saddles with the learned potential PET-MAD (67 atoms): 644 s on 16 vCPUs (AMD EPYC).", "rev-vdW-DF2 search for a saddle and its ends in our DFT code, with the learned potential PET-MAD choosing the steps, 2 runs (67 atoms): 1,484 to 1,534 s each on 16 vCPUs (AMD EPYC, Intel Xeon).", "rev-vdW-DF2 relaxation of a slab in our DFT code (64 atoms): 78 s on 16 vCPUs (Intel Xeon).", "rev-vdW-DF2 single point on a slab in our DFT code, with a search for lower electronic states, 3 runs (64 to 67 atoms): 35 to 337 s each on 16 vCPUs (AMD EPYC).", "r²SCAN+rVV10 single point on a slab in our DFT code, with a search for lower electronic states, 2 runs (64 to 67 atoms): 147 to 196 s each on 16 vCPUs (AMD EPYC, Intel Xeon).", "optB88-vdW single point on a slab in our DFT code, with a search for lower electronic states, 2 runs (64 to 67 atoms): 54 to 75 s each on 16 vCPUs (AMD EPYC).", "RPBE single point on a slab in our DFT code, with a search for lower electronic states, 2 runs (64 to 67 atoms): 36 to 72 s each on 16 vCPUs (AMD EPYC, Intel Xeon).", "searches for saddles and their ends with a learned potential, and not DFT (67 atoms): 14 s on one shared H100.", "rev-vdW-DF2 force constants of an adsorbate by finite differences in our DFT code (67 atoms): 389 s on 16 vCPUs (AMD EPYC)."]}